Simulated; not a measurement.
{"material": "amorphous Si₂₃As₁₇Te₆₀", "nominal_atomic_percent": {"As": 17.0, "Si": 23.0, "Te": 60.0}, "how_its_cells_were_made": "A learned potential (a NEP) cooled 6 melts of about 100 atoms (starting temperature 1200 K) at 0.7 K/ps, under 0.3 GPa, and another, PET-MAD, annealed them. VASP, in r²SCAN+rVV10 without spin, then relaxed each glass's atoms and volume at 0 K. The melts were cooled under a load, which was chosen to bring six trial glasses near their measured densities. So fast a quench leaves more disorder than a real glass has, and the composition may really crystallise or unmix.", "cell": "Number 1 of 6. One cell's values scatter about the glass's.", "atoms_in_the_cell": {"As": 16, "Si": 22, "Te": 58}, "structure": {"method": "A learned potential's quench, last relaxed in r²SCAN+rVV10 by our DFT code.", "cubic_cell_side_angstrom": 14.877, "positions_angstrom": {"As": [[13.09, 3.66, 12.09], [7.02, 6.66, 8.35], [5.26, 4.05, 8.02], [10.31, 10.93, 5.77], [9.88, 2.11, 11.53], [9.61, 12.93, 13.72], [7.75, 11.77, 0.12], [10.97, 9.87, 1.09], [1.07, 0.04, 2.65], [9.63, 2.98, 4.81], [11.39, 4.89, 13.38], [4.35, 4.31, 10.3], [12.03, 9.16, 6.24], [3.11, 0.36, 3.98], [12.04, 2.94, 5.1], [1.62, 9.31, 0.37]], "Si": [[5.99, 5.69, 11.37], [12.34, 5.1, 0.67], [7.39, 2.88, 1.69], [0.82, 10.88, 9.9], [11.89, 2.21, 7.38], [4.58, 12.01, 9.91], [3.2, 12.94, 11.57], [3.85, 5.89, 7.26], [6.18, 11.54, 13.2], [9.13, 9.92, 14.41], [14.33, 2.57, 13.83], [5.85, 7.82, 14.58], [9.58, 2.93, 2.44], [14.8, 9.48, 3.75], [12.15, 9.49, 8.64], [8.98, 8.0, 8.01], [4.29, 0.72, 9.3], [4.04, 1.41, 1.98], [9.08, 0.8, 5.52], [3.29, 9.51, 2.09], [13.48, 7.14, 0.97], [9.98, 2.97, 13.78]], "Te": [[2.89, 6.6, 9.64], [1.22, 2.13, 4.15], [12.16, 5.85, 6.72], [4.71, 13.58, 13.49], [12.61, 0.44, 4.04], [11.44, 12.39, 0.71], [1.09, 6.75, 0.79], [10.37, 5.35, 2.23], [11.65, 11.91, 9.12], [8.31, 5.0, 10.91], [7.64, 3.82, 14.21], [14.05, 10.79, 5.78], [5.21, 7.86, 2.14], [2.26, 0.74, 0.28], [5.8, 7.97, 10.3], [1.77, 3.32, 13.23], [14.29, 12.95, 9.29], [6.66, 0.59, 5.5], [13.88, 14.09, 6.42], [2.33, 8.95, 4.37], [11.99, 0.41, 11.43], [7.39, 12.52, 4.65], [4.55, 9.6, 13.38], [14.28, 1.59, 7.81], [14.0, 3.33, 1.34], [6.35, 0.57, 1.45], [10.61, 1.34, 0.75], [1.76, 5.38, 6.07], [8.65, 10.5, 7.77], [4.74, 5.77, 13.58], [5.42, 13.67, 8.17], [3.44, 2.24, 7.49], [0.63, 5.02, 8.9], [8.76, 9.96, 3.9], [2.99, 10.43, 8.65], [9.68, 6.8, 5.86], [4.78, 11.69, 4.66], [10.64, 7.8, 9.91], [8.32, 7.54, 14.23], [7.94, 0.33, 11.56], [11.48, 4.24, 8.82], [13.06, 7.63, 3.44], [10.09, 10.8, 12.23], [10.12, 14.07, 3.84], [0.21, 5.4, 11.9], [5.59, 1.87, 11.24], [6.94, 11.45, 10.81], [5.43, 7.62, 6.35], [1.34, 11.41, 12.32], [4.11, 11.92, 1.98], [12.55, 8.74, 14.13], [13.71, 0.11, 13.58], [2.14, 0.06, 10.47], [10.05, 0.57, 7.86], [3.8, 3.92, 1.96], [6.14, 4.28, 3.36], [14.39, 8.74, 9.6], [14.86, 10.9, 1.71]]}}, "density": {"method": "The volume that VASP's r²SCAN+rVV10 gave after the learned potential's quench.", "known_error": "It was about 4% under the measured density in 32 chalcogenide glasses and films.", "g_per_cm3": 4.65}, "thermal_conductivity": {"method": "Calculated by the harmonic theory of Allen and Feldman, in r²SCAN+rVV10 without spin, by our plane-wave PAW DFT code. That relaxed the cell's atoms again at its volume, to 0.003 eV/Å, and found its force constants by perturbation theory, at 300 eV and Γ. They were interpolated to 4×4×4 wavevectors, with the long-ranged forces of the Born charges. A mode's diffusivity sums its couplings to the others by the heat flux, and we gave that sum's delta function a Gaussian's standard deviation of 0.35 meV, which is four spacings of the lower half of the modes. The modes have Bose–Einstein statistics, and the structure is frozen at every temperature. Anharmonicity, the long free paths of sound waves, any electrons' heat and a film's interfaces are left out.", "known_error": "It usually reads low, and it failed its check on changes. For about 35 chalcogenide glasses and films at room temperature, it gave a median of about 0.75 of the measured value, and 0.6 to 1.15 for eight in ten. Most bulk selenides read about 0.7, as did Ge₂Sb₂Te₅, the best-measured film, while one laboratory's films and two Te-rich glasses mostly read high. It followed the changes among bulk Ge–Ga–Se glasses, but among like tellurides it did worse than assuming none. Other temperatures are unchecked, and many such glasses soften or crystallise below 600 K.", "at_300_k_w_per_m_k": 0.107, "along_x_y_and_z_at_300_k_w_per_m_k": [0.126, 0.108, 0.0887], "by_temperature_w_per_m_k": {"100 K": 0.0988, "150 K": 0.103, "200 K": 0.106, "250 K": 0.107, "300 K": 0.107, "400 K": 0.108, "500 K": 0.109, "600 K": 0.109}}, "dielectric_response": {"method": "Perturbation theory in r²SCAN+rVV10 by our DFT code, on one shifted k-point, with the ions' part from the harmonic modes at Γ. One soft mode can dominate that part in a cell.", "known_error": "These weren't checked against measurements, and defect levels in a quenched cell's gap can inflate them. In 99 chalcogenide cells the electronic constant was a median 6% above that of a method in VASP, and the static one 9%.", "electronic_dielectric_constant": 10.6, "static_dielectric_constant": 16.9, "mean_born_charges_e": {"As": 0.45, "Si": 1.76, "Te": -0.79}}, "run_times": ["r²SCAN+rVV10 relaxation, perturbation theory with a field and Allen–Feldman sums in our DFT code (96 atoms): 938 s on 16 vCPUs (AMD EPYC)."]}